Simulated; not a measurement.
{"formula": "AgSn2As3", "space_group": "Cc", "property": "Seebeck coefficient against doping and temperature", "of": {"carriers": "holes"}, "method": {"name": "Boltzmann equation at a constant relaxation time, on r²SCAN's bands with spin–orbit coupling and without rVV10", "program": "The DFT code and BoltzTraP2 26.3.1", "known_error": "In our tests on six undoped semimetals at 300 K, it had the wrong sign in four, and missed the measured coefficients by 9 to 177 μV/K. In our tests on 18 doped crystals with gaps under 1 eV in r²SCAN, it missed 76 measured coefficients by 24 μV/K in the median, and nine in ten by under 100."}, "notes": ["BoltzTraP2 interpolated the bands from 696 k-points that symmetry leaves distinct, and misses further points near the edges by about 5 meV.", "Each mass is that of one parabolic band with as many holes and the same conductivity or Seebeck coefficient. Those are of the holes alone, and count the undoped crystal's own among them.", "The values without an axis are for grains of all orientations side by side. In so low a symmetry the axes are the conductivity's principal ones, which are found anew at each doping and temperature.", "While one sign of carrier conducts, the coefficient depends on how the relaxation time changes with energy, and not on its length. The second set of values has scattering in proportion to the density of states, which in doped crystals missed measurements by more, nearly always falling short, and sometimes had the wrong sign. Among undoped semimetals it had the measured sign in CoSi, NbP, NbAs and TaAs, but on r²SCAN's bands not in Fe₂VAl.", "Doping only moves the Fermi level in the static crystal's bands, which is crude at 10²¹ per cm³. Phonon drag and polarons are left out, and whether the crystal can be so doped or so heated isn't calculated."], "caution": "Some of these results are doubtful; see the notes after them.", "structure": {"cell": {"a": 7.339, "b": 12.838, "c": 7.367, "beta": 108.92}, "sites": [["Ag", "4a", 0, 0.0843, 0], ["Sn", "4a", 0.0038, 0.2504, 0.5107], ["Sn", "4a", 0.0266, 0.4182, 0.0127], ["As", "4a", 0.3725, 0.0805, 0.1322], ["As", "4a", 0.3875, 0.2508, 0.6284], ["As", "4a", 0.3979, 0.4194, 0.1369]], "relaxed_in": "r²SCAN+rVV10", "starting_structure": "a calculated one from the Alexandria database"}, "values": {"net_doping_per_cm3": [1e+18, 1e+19, 1e+20, 1e+21], "seebeck_coefficient_microvolt_per_K": {"300 K": [20, 54, 74, 26], "600 K": [-24, -3, 97, 51], "900 K": [-50, -40, 50, 75]}, "seebeck_coefficient_with_scattering_by_density_of_states_microvolt_per_K": {"300 K": [-34, -24, 8, -7], "600 K": [-43, -41, -10, -5], "900 K": [-49, -48, -33, -2]}, "seebeck_coefficient_by_axis_microvolt_per_K": {"best conducting": {"300 K": [62, 90, 75, 20], "600 K": [19, 40, 109, 41], "900 K": [-11, 0, 79, 62]}, "second": {"300 K": [-68, 32, 59, 33], "600 K": [-100, -87, 70, 64], "900 K": [-106, -100, -7, 89]}, "third": {"300 K": [-1, -40, 90, 40], "600 K": [-50, -32, 72, 73], "900 K": [-83, -74, 17, 102]}}, "conductivity_over_relaxation_time_1e18_per_ohm_m_s": {"300 K": [3.4, 3.7, 9.7, 44], "600 K": [6.7, 6.7, 9.6, 42], "900 K": [12, 11, 12, 40]}, "conductivity_over_relaxation_time_by_axis_1e18_per_ohm_m_s": {"best conducting": {"300 K": [5.7, 6.7, 21, 83], "600 K": [11, 12, 20, 79], "900 K": [19, 19, 22, 73]}, "second": {"300 K": [2.2, 2.3, 5.0, 28], "600 K": [4.9, 4.6, 4.9, 27], "900 K": [8.9, 8.7, 7.5, 26]}, "third": {"300 K": [2.2, 2.0, 3.4, 21], "600 K": [4.0, 3.9, 4.6, 21], "900 K": [6.8, 6.6, 6.3, 20]}}, "undoped_seebeck_coefficient_microvolt_per_K": {"300 K": 15, "600 K": -26, "900 K": -51}, "undoped_seebeck_coefficient_with_scattering_by_density_of_states_microvolt_per_K": {"300 K": -35, "600 K": -43, "900 K": -49}, "undoped_seebeck_coefficient_by_axis_microvolt_per_K": {"best conducting": {"300 K": 58, "600 K": 16, "900 K": -12}, "second": {"300 K": -70, "600 K": -102, "900 K": -107}, "third": {"300 K": -5, "600 K": -52, "900 K": -84}}, "undoped_conductivity_over_relaxation_time_1e18_per_ohm_m_s": {"300 K": 3.3, "600 K": 6.8, "900 K": 12}, "undoped_conductivity_over_relaxation_time_by_axis_1e18_per_ohm_m_s": {"best conducting": {"300 K": 5.6, "600 K": 11, "900 K": 19}, "second": {"300 K": 2.3, "600 K": 5.0, "900 K": 9.0}, "third": {"300 K": 2.2, "600 K": 4.1, "900 K": 6.8}}, "undoped_carriers_of_each_sign_per_cm3": {"300 K": 1e+19, "600 K": 2.8e+19, "900 K": 5.9e+19}, "fermi_level_below_the_valence_band_top_eV": {"300 K": [0.02, 0.03, 0.12, 0.37], "600 K": [0.0, 0.01, 0.09, 0.36], "900 K": [-0.01, 0.0, 0.06, 0.34]}, "conductivity_mass_in_electron_masses": {"300 K": [0.19, 0.2, 0.29, 0.64], "600 K": [0.29, 0.29, 0.35, 0.67], "900 K": [0.39, 0.39, 0.43, 0.71]}, "seebeck_mass_in_electron_masses": {"300 K": [0.47, 0.48, 0.58, 0.86], "600 K": [0.59, 0.59, 0.65, 0.87], "900 K": [0.69, 0.69, 0.72, 0.88]}, "highest_power_factor_over_relaxation_time_1e10_W_per_m_K2_s": {"300 K": 5.3, "600 K": 15, "900 K": 24}, "doping_at_that_power_factor_per_cm3": {"300 K": 1e+20, "600 K": 3e+20, "900 K": 6e+20}, "seebeck_coefficient_at_that_power_factor_microvolt_per_K": {"300 K": 70, "600 K": 88, "900 K": 89}, "with_a_coefficient_of_at_least_100_microvolt_per_K": {"highest_power_factor_over_relaxation_time_1e10_W_per_m_K2_s": {"600 K": 13, "900 K": 21}, "doping_at_that_power_factor_per_cm3": {"600 K": 2e+20, "900 K": 4e+20}, "seebeck_coefficient_at_that_power_factor_microvolt_per_K": {"600 K": 100, "900 K": 100}}, "overlap_of_these_bands_eV": 0.08}, "ground_state": {"method": "r²SCAN+rVV10", "program": "dft", "energy_above_hull_meV_per_atom": 39, "magnetic_order": "none"}, "notes_on_the_results": {"notes": ["The undoped crystal's own electrons and holes change the coefficient by 10 μV/K or more up to 10¹⁹ per cm³ at 300 K, up to 10²⁰ at 600 K and up to 10²⁰ at 900 K, and the second set's often at heavier doping and lower temperature too. Those values, of which some even have their sign reversed, hang on the overlap, and on giving electrons and holes the same relaxation time. r²SCAN can close a real gap. HSE06 gives these bands a gap of 0.04 eV.", "The bands have an overlap of 0.08 eV, against a gap or overlap of under 0.05 eV without spin–orbit coupling. A narrow gap or an overlap can change much with the method, and these results with it.", "Within 0.3 eV of their top, the valence bands have maxima at a point near k = (0, 0.17, 0) (one valley, with one spin) and at a point near k = (0.1, 0, 0) (2 valleys, with one spin, 0.03 eV lower). Here k is in the reciprocal axes of the conventional cell. Valleys with a barrier of under 15 meV between them count as one. Where the coupling parts the spins, a valley that is named for a point may lie beside it.", "If the real crystal has a gap, even HSE06 may leave it too narrow or closed, since the structure was relaxed without one, which can move the bonds that set it.", "The undoped values hang on the overlap, and the coefficient above all on the assumption that electrons and holes have the same relaxation time. At 300 K the two sets disagree even in its sign, so the bands alone don't settle it.", "The highest power factor is sought among the dopings of 10¹⁷ to 10²¹ per cm³ that give the coefficient the carriers' own sign, and leave the Fermi level within 0.5 eV of the overlap. At 300, 600 and 900 K its coefficient is under 100 μV/K in size, so the carriers' own conduction of heat would leave a poor thermoelectric.", "The remaining notes are on the crystal's structure and ground state.", "The ground state's bands, in r²SCAN+rVV10, touch or overlap only slightly, and that functional can close a real gap."]}, "run_times": {"this_property": ["r²SCAN single point (12 atoms, 3×3×3 k-mesh): 12 s on 4 vCPUs (AMD EPYC).", "r²SCAN single point (12 atoms, 288 k-points): 59 s on 16 vCPUs (Intel Xeon).", "r²SCAN single point with band energies, 2 runs (12 atoms, 135 k-points): 19 s (bands at 46 k-points) and 65 s (bands at 211 k-points) on 16 vCPUs.", "r²SCAN+SOC single point with band energies, 6 runs (12 atoms, 192 k-points): from 6.7 min (bands at 39 k-points) to 12 min (bands at 159 k-points) on 16 vCPUs, summing to 60 min.", "BoltzTraP2, band interpolation and Boltzmann transport (12 atoms, 16 bands, 696 irreducible k-points): 28 s on 4 vCPUs (Intel Xeon).", "BoltzTraP2, band interpolation and search for valleys (12 atoms, 16 bands, 696 irreducible k-points): 24 s on 4 vCPUs (Intel Xeon).", "Together these used 17 vCPU-hours."]}}